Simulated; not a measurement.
{"material": "amorphous B₆₄Ca₃₆ oxide", "family": "silicate glasses and oxynitrides", "design": {"base": "B", "second": "Ca", "second_percent": 36, "third": null, "third_percent": 0, "fourth": null, "fourth_percent": 0, "nitrogen": 0}, "nominal_atomic_percent": {"B": 27.59, "Ca": 15.52, "O": 56.9}, "method": "One cell of this glass, which learned potentials quenched from the melt and DFT then relaxed. One cell's values scatter about the glass's. Springs kept the hot anions from pairing. So fast a quench leaves more disorder than a real glass has, and the composition may really crystallise or unmix. VASP then calculated the cells in r²SCAN+rVV10 at one k-point, without spin. A cell counts as relaxed if no force is over 0.15 eV/Å. A learned potential proposes how the ions follow a strain or a field, and directions in which it slides are pinned. That can leave one cell's modulus a fifth too high. The moduli are Voigt's averages, an upper bound. Neighbours are counted within 1.32 times the cation's usual distance to its three nearest anions, and their means are over the cations. The mean bond length averages each kind of bond's median. The formation energy is from the elements' crystals and molecules, whose runs had their own cutoff and k-meshes, with no correction. The electrons' responses are plain r²SCAN's. The spectrum is of independent electrons on a finer mesh, with the empty bands raised by HSE06's shift. Tauc's line is fitted where α is 30,000 to 200,000 per cm, and no gap is given where it ends well below the cells' lowest transitions. The index is at 633 nm, from ε∞ in a finite field, with that spectrum's dispersion.", "check_against_measurements": {"summary": "Against measurements on dense films and bulk glasses of oxides and oxynitrides, this method's mean error, and its root-mean-square error in a change, were: density 1% low and 5% (45 cases); Young's modulus 18% low and 21% (29 cases); index 1% high and 3% (34 cases); dielectric constant κ 3% low and 37% (76 cases); Tauc gap 13% low and 23% (31 cases, and 1 with no value). Over amorphous materials of all sorts, they were 1% high and 2% for 50 bond lengths, and 1% high and 13% for 53 coordination numbers. No formation energy or thermal conductivity was compared.", "properties": {"density": {"bar": "met", "least_change_taken_as_resolved": "12%"}, "Young's modulus": {"bar": "missed, with an error in a change of 21% (23% among films), against a bar of 11% and 64% for predicting no change", "least_change_taken_as_resolved": "26%"}, "refractive index": {"bar": "missed, with an error in a change of 4.1% among films, against a bar of 3.5% and 19% for predicting no change", "least_change_taken_as_resolved": "7%"}, "dielectric constant κ": {"bar": "missed, with an error in a change of 37% (45% among films), against a bar of 15% and 90% for predicting no change", "least_change_taken_as_resolved": "57%"}, "Tauc gap": {"bar": "missed, with an error in a change of 23%, against a bar of 9% and 39% for predicting no change", "least_change_taken_as_resolved": "26%"}, "mean bond length": {"bar": "missed, with an error in a change of 2.7% among films, against a bar of 2% and 22% for predicting no change", "least_change_taken_as_resolved": "4%"}, "mean coordination number": {"bar": "missed, with an error in a change of 13% (15% among films), against a bar of 10% and 69% for predicting no change", "least_change_taken_as_resolved": "17%"}}}, "atoms_in_the_cell": {"B": 28, "Ca": 16, "O": 58}, "density_g_per_cm3": 2.609, "youngs_modulus_gpa": 59.31, "mean_coordination": 4.386, "mean_bond_length_angstrom": 1.924, "formation_energy_ev_per_atom": -2.895, "static_dielectric_constant": 7.681, "refractive_index": 1.631, "tauc_gap_ev": 6.77, "bulk_modulus_gpa": 55.059, "shear_modulus_gpa": 22.458, "electronic_dielectric_constant": 2.619, "hse06_gap_between_levels_at_gamma_ev": 6.105, "failures": [], "structure_from_the_learned_potential": {"cubic_cell_side_angstrom": 10.616, "positions_angstrom": {"B": [[2.66, 5.678, 8.638], [7.142, 3.946, 9.697], [1.475, 5.79, 6.507], [4.248, 5.81, 2.839], [1.278, 3.939, 9.933], [2.388, 10.164, 9.887], [2.77, 6.975, 4.55], [9.326, 8.27, 7.769], [9.664, 4.683, 10.312], [9.671, 9.084, 2.169], [10.054, 2.329, 4.022], [8.144, 3.851, 4.979], [6.742, 9.914, 0.382], [3.932, 3.099, 2.814], [6.214, 0.043, 2.732], [3.565, 7.959, 9.142], [5.852, 7.827, 9.988], [1.62, 1.113, 8.059], [8.895, 7.175, 3.602], [6.735, 6.227, 3.226], [10.19, 9.447, 5.811], [9.905, 10.482, 4.224], [7.77, 0.744, 7.325], [3.244, 9.647, 4.365], [5.553, 2.899, 7.945], [3.877, 1.234, 8.811], [10.483, 2.716, 0.729], [4.543, 6.564, 7.356]], "Ca": [[6.818, 8.61, 5.518], [5.367, 1.587, 0.566], [7.431, 5.841, 7.634], [0.805, 7.687, 10.244], [8.322, 7.074, 0.533], [2.259, 1.504, 5.271], [4.928, 4.576, 5.276], [4.561, 5.176, 0.163], [9.544, 10.612, 9.941], [3.808, 8.797, 1.74], [2.174, 8.861, 6.834], [1.674, 0.959, 1.886], [7.6, 3.436, 2.211], [0.699, 4.85, 3.776], [10.064, 3.313, 7.288], [5.786, 1.468, 4.907]], "O": [[6.516, 3.57, 0.197], [3.833, 5.434, 7.759], [2.998, 1.333, 7.779], [9.571, 8.328, 9.076], [8.695, 1.29, 7.984], [2.529, 8.983, 9.015], [2.982, 6.7, 9.633], [7.326, 0.375, 10.541], [8.69, 8.23, 2.697], [2.987, 10.386, 3.287], [10.427, 8.78, 6.96], [9.054, 9.554, 5.062], [4.992, 2.039, 8.907], [6.887, 8.664, 10.411], [6.16, 6.572, 9.648], [3.503, 10.15, 5.586], [3.636, 0.428, 9.871], [10.121, 5.913, 0.121], [3.212, 8.202, 4.146], [6.472, 1.372, 2.614], [6.496, 3.802, 8.45], [9.506, 3.687, 0.802], [6.847, 0.214, 6.651], [6.065, 10.003, 3.883], [3.628, 2.27, 1.801], [1.524, 6.145, 7.844], [1.028, 4.651, 6.01], [9.303, 3.533, 4.096], [5.569, 6.465, 6.497], [7.181, 5.741, 2.06], [0.054, 4.102, 9.302], [0.816, 1.613, 7.138], [5.427, 6.227, 3.653], [8.223, 7.846, 7.147], [0.531, 10.206, 5.175], [8.416, 4.33, 6.191], [3.981, 6.603, 1.746], [6.935, 3.617, 4.43], [9.915, 8.924, 0.872], [7.639, 6.786, 4.164], [4.413, 4.382, 2.439], [1.953, 6.874, 5.669], [5.255, 2.835, 6.673], [3.093, 5.816, 3.905], [4.606, 8.397, 10.056], [10.252, 1.44, 0.919], [2.45, 4.441, 9.463], [3.872, 2.786, 4.158], [4.101, 7.802, 7.777], [10.05, 6.603, 3.817], [5.885, 9.934, 1.512], [10.245, 10.071, 2.919], [1.209, 3.168, 0.464], [8.342, 4.651, 9.549], [1.29, 0.369, 9.169], [9.388, 1.196, 4.339], [0.744, 2.435, 3.689], [2.078, 9.75, 0.559]]}}, "structure_relaxed_by_dft": {"cubic_cell_side_angstrom": 10.601, "positions_angstrom": {"B": [[2.649, 5.65, 8.628], [7.132, 3.958, 9.693], [1.468, 5.77, 6.491], [4.238, 5.81, 2.837], [1.281, 3.911, 9.938], [2.38, 10.153, 9.874], [2.768, 6.971, 4.55], [9.313, 8.247, 7.76], [9.659, 4.674, 10.314], [9.655, 9.078, 2.167], [10.039, 2.333, 4.015], [8.133, 3.862, 4.971], [6.732, 9.902, 0.378], [3.933, 3.093, 2.81], [6.205, 0.048, 2.731], [3.554, 7.948, 9.125], [5.841, 7.812, 9.97], [1.606, 1.119, 8.045], [8.892, 7.167, 3.597], [6.731, 6.231, 3.223], [10.185, 9.422, 5.805], [9.889, 10.47, 4.229], [7.756, 0.741, 7.327], [3.255, 9.647, 4.361], [5.551, 2.91, 7.93], [3.872, 1.238, 8.79], [10.455, 2.694, 0.748], [4.538, 6.549, 7.341]], "Ca": [[6.798, 8.593, 5.511], [5.359, 1.588, 0.553], [7.429, 5.833, 7.612], [0.811, 7.682, 10.236], [8.324, 7.058, 0.507], [2.265, 1.512, 5.259], [4.914, 4.573, 5.253], [4.548, 5.172, 0.164], [9.531, 10.589, 9.929], [3.802, 8.793, 1.737], [2.176, 8.86, 6.817], [1.681, 0.959, 1.88], [7.578, 3.448, 2.21], [0.707, 4.84, 3.728], [10.054, 3.315, 7.28], [5.787, 1.471, 4.903]], "O": [[6.494, 3.577, 0.203], [3.826, 5.415, 7.746], [2.988, 1.338, 7.758], [9.553, 8.292, 9.071], [8.682, 1.291, 7.985], [2.519, 8.975, 8.993], [2.972, 6.684, 9.615], [7.319, 0.377, 10.518], [8.673, 8.225, 2.698], [2.998, 10.381, 3.276], [10.422, 8.756, 6.958], [9.043, 9.534, 5.061], [4.987, 2.047, 8.891], [6.876, 8.648, 10.398], [6.145, 6.555, 9.617], [3.511, 10.155, 5.584], [3.63, 0.433, 9.855], [10.139, 5.896, 0.148], [3.209, 8.199, 4.151], [6.464, 1.379, 2.611], [6.5, 3.807, 8.437], [9.484, 3.673, 0.816], [6.836, 0.208, 6.647], [6.055, 9.988, 3.881], [3.633, 2.263, 1.792], [1.503, 6.103, 7.837], [1.026, 4.636, 5.971], [9.291, 3.54, 4.085], [5.568, 6.448, 6.481], [7.178, 5.752, 2.05], [0.055, 4.072, 9.305], [0.798, 1.607, 7.118], [5.418, 6.24, 3.646], [8.204, 7.843, 7.131], [0.543, 10.187, 5.173], [8.408, 4.321, 6.192], [3.951, 6.598, 1.74], [6.921, 3.638, 4.418], [9.907, 8.908, 0.871], [7.639, 6.772, 4.169], [4.421, 4.378, 2.443], [1.961, 6.866, 5.675], [5.259, 2.843, 6.654], [3.088, 5.807, 3.904], [4.593, 8.385, 10.045], [10.226, 1.416, 0.929], [2.454, 4.411, 9.461], [3.873, 2.776, 4.156], [4.093, 7.79, 7.76], [10.057, 6.602, 3.803], [5.871, 9.925, 1.508], [10.226, 10.067, 2.921], [1.203, 3.15, 0.492], [8.331, 4.672, 9.557], [1.281, 0.381, 9.165], [9.374, 1.2, 4.357], [0.746, 2.428, 3.674], [2.074, 9.734, 0.563]]}}, "run_times": ["melt and quench on the learned potential PET-MAD-S 1.6, 3 runs (102 atoms): 3,589 to 3,899 s each on 4 vCPUs (Intel Xeon).", "r²SCAN+rVV10 relaxation in VASP, 6 runs (100 to 102 atoms): 238 to 2,622 s each on 16 vCPUs (AMD EPYC, Intel Xeon).", "r²SCAN response to a field in VASP, 4 runs (100 to 102 atoms): 659 to 5,203 s each on 16 vCPUs (AMD EPYC, Intel Xeon).", "r²SCAN+rVV10 force constants in VASP, 4 runs (100 to 102 atoms): 600 to 981 s each on 16 vCPUs (AMD EPYC).", "r²SCAN+rVV10 elastic constants in VASP, 6 runs (100 to 102 atoms): 822 to 1,180 s each on 16 vCPUs (AMD EPYC, Intel Xeon).", "HSE06 levels in VASP, 4 runs (100 to 102 atoms): 129 to 173 s each on 16 vCPUs (AMD EPYC).", "r²SCAN optical spectrum in VASP, 4 runs (100 to 102 atoms): 381 to 1,322 s each on 16 vCPUs (AMD EPYC, Intel Xeon).", "melt and quench on the learned potential PET-MAD-S 1.6 (with VASP's single points, to correct its pressure), 3 runs (100 to 102 atoms): 3,447 to 8,319 s each on 4 vCPUs (AMD EPYC, Intel Xeon)."]}